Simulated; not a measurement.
{"title": "On LaF₃(0001), one La atom takes 1 C₂H₅ in exchange for the surface's halide", "sort": "ligand exchange", "process": "A model of a step in thermal atomic layer etching. Materials and reagents are varied systematically, so this pair needn't be a known or workable etch.", "surface": "LaF₃(0001). The reacting atom is one of the top La atoms, chosen for its low coordination. It starts with 9 F as neighbours, of which no F is terminal.", "notation": "Each energy is that of its equation's right side less the left, so it's negative where energy is released. What isn't in square brackets is a gas.", "series": [{"series": "On fluorides and fluorinated surfaces, a metal atom takes 1 C₂H₅ in exchange for the surface's halide", "what_changes": "the surface", "here": "LaF₃(0001)"}, {"series": "On LaF₃(0001), one La atom takes 1 of an anionic ligand in exchange for the surface's halide", "what_changes": "the ligand", "here": "C₂H₅"}, {"series": "On LaF₃(0001), one La atom takes one C₂H₅ after another", "what_changes": "their number", "here": 1}], "method": {"slab": "The slab was cut from the crystal, at r²SCAN+rVV10's lattice, as a stoichiometric and nonpolar one whose ending the learned potential PET-MAD chose. Both its sides were relaxed in r²SCAN+rVV10 before its lowest atoms were held. For this record DFT relaxed all but the 24 held atoms of the slab's 108 (La₂₇F₈₁), in a periodic cell of 12.39 by 12.39 Å at 60° (1.33 nm²) that is 30 Å high.", "dft": "Plane-wave PAW DFT in our DFT code, with a cutoff of 570 eV (around which the plane waves fade out), the Γ point alone, Gaussian smearing of 0.02 eV and a dipole correction. Each gas is one molecule in a box, at the same cutoff. Structures were converged on r²SCAN+rVV10's own forces, to 0.03 eV/Å unless a doubt says otherwise, by our optimiser, in which a learned potential only chooses the next point. Each energy is then a single point with a search for lower electronic states, magnetic ones included. The values in HSE06-D3(BJ), rev-vdW-DF2, RPBE and ωB97M-V are such single points on r²SCAN+rVV10's structures, and not those methods' own minima or saddles. RPBE has no dispersion term, so can put a state that dispersion binds, as it does a large adsorbed molecule, far too high.", "search": "Each changed surface was searched with the potential PET-MAD-S 1.6, learned from r²SCAN without spin, with D3(BJ) added, in 144 to 480 relaxations from random starts, short hot dynamics, ligands placed anew and hops of anions. Only forms in which every ligand is whole and bonded to the reacting atom, and no other metal atom has moved by over 1.6 Å, were counted. Those counts include a deeper search, from new starts and with more moves of anions, for the surface without its La atom and 3 F. The vacancy was also searched without the limit on moves, which gained 0.1 eV at most. Molecules' shapes and spins were searched with the learned potential OrbMol-v2. DFT relaxed the lowest one or few of each, and its own lowest is given. A lower form may exist.", "crystal": "The bulk crystal is LaF₃ in the space group P-3c1, relaxed in r²SCAN+rVV10, with a 4×4×3 mesh of k-points."}, "known_errors": ["This sort missed our check against the temperatures at which chlorosilanes and TiCl₄ begin to etch fluoride powders, which tests only an order. Over 17 cases, the energy of an atom's whole removal from one flat face in r²SCAN+rVV10 put 28 of 38 like pairs (74%) in the measured order, where the mark was 75% and chance gives 50%. Those cases rest on seven slabs, and no other ligand or sort of surface was tested.", "A search with twice the effort and another seed led DFT to a form of one of the changed surfaces over 0.1 eV lower in 11 of 46 repeated cases (by up to 1.33 eV). Those repeats were made without any deeper search. On halides, slabs with 1.5 to 2.1 times the atoms changed 12 cases' energies by 0.076 eV on average (2.1% of their mean size), and by at most 0.22. VASP, on the same structures and where it found the same total moments, changed 26 cases' energies by 0.035 eV on average (1.3% of their mean size), and by at most 0.18. A finer k-mesh changed 24 cases' energies by 0.007 eV on average (0.2% of their mean size), and by at most 0.08.", "With two or more ligands on the atom, one search alone can miss a far lower form. ", "Molecules and crystals passed our check of the changes between like cases, against measured or tabulated enthalpies, which include the vibrations that these energies lack. r²SCAN+rVV10's mean errors, with their shares of the enthalpies' mean size, were 0.17 eV (5%) for 19 sublimations of halides, 0.10 eV (9%) for 13 gaseous dimers and adducts, 0.31 eV (33%) for 9 gas reactions that each exchange two to four F for Cl (half of it from InF₃ alone) and 0.33 eV (35%) for 4 reactions that form gaseous acetylacetonates. In the first two groups its values mostly lie above the enthalpies. On r²SCAN+rVV10's structures the four shares were 4, 8, 50 and 52% in HSE06-D3(BJ); 11, 10, 39 and 46% in rev-vdW-DF2; 43, 42, 41 and 53% in RPBE; 4, 5, 35 and 24% in ωB97M-V.", "Energies are electronic ones, extrapolated to no smearing, with no zero-point, thermal or entropy terms and no spin–orbit coupling. They hold for this slab and coverage, and the slab's size wasn't varied for this case.", "These are differences between minima. No barrier was calculated, nor any decomposition of the ligands, and each gas is the one written molecule, though some would condense or form larger ones."], "values": [{"quantity": "energy to take up the last ligand from its acid", "definition": "[the starting surface] + C₂H₆ → [the surface with 1 C₂H₅ on its La atom and 1 F fewer] + HF", "eV": {"r²SCAN+rVV10": 3.0, "HSE06-D3(BJ)": 2.85, "rev-vdW-DF2": 2.94, "RPBE": 3.29, "ωB97M-V": 2.97}, "agreement": "The 4 methods with dispersion agree on the sign, and span 0.15 eV, or 5% of r²SCAN+rVV10's value. RPBE, without dispersion, has the same sign as r²SCAN+rVV10."}, {"quantity": "energy for the atom to leave with its ligands", "definition": "[the surface with 1 C₂H₅ on its La atom and 1 F fewer] → [the surface without its La atom and 3 F] + LaF₂(C₂H₅)", "eV": {"r²SCAN+rVV10": 6.08, "HSE06-D3(BJ)": 5.71, "rev-vdW-DF2": 5.12, "RPBE": 2.54, "ωB97M-V": 6.32}, "agreement": "The 4 methods with dispersion agree on the sign, and span 1.20 eV, or 20% of r²SCAN+rVV10's value. RPBE, without dispersion, has the same sign as r²SCAN+rVV10."}, {"quantity": "energy for the atom to leave as its plain halide", "definition": "[the starting surface] → [the surface without its La atom and 3 F] + LaF₃", "eV": {"r²SCAN+rVV10": 6.3, "HSE06-D3(BJ)": 5.88, "rev-vdW-DF2": 5.32, "RPBE": 3.04, "ωB97M-V": 6.5}, "agreement": "The 4 methods with dispersion agree on the sign, and span 1.18 eV, or 19% of r²SCAN+rVV10's value. RPBE, without dispersion, has the same sign as r²SCAN+rVV10."}, {"quantity": "energy of the whole removal from this site", "definition": "[the starting surface] + C₂H₆ → [the surface without its La atom and 3 F] + LaF₂(C₂H₅) + HF", "eV": {"r²SCAN+rVV10": 9.09, "HSE06-D3(BJ)": 8.55, "rev-vdW-DF2": 8.07, "RPBE": 5.84, "ωB97M-V": 9.29}, "agreement": "The 4 methods with dispersion agree on the sign, and span 1.22 eV, or 13% of r²SCAN+rVV10's value. RPBE, without dispersion, has the same sign as r²SCAN+rVV10."}, {"quantity": "energy of the whole removal from the bulk crystal", "definition": "[one La atom's share of the bulk crystal] + C₂H₆ → LaF₂(C₂H₅) + HF", "eV": {"r²SCAN+rVV10": 7.35, "HSE06-D3(BJ)": 7.09, "rev-vdW-DF2": 6.67, "RPBE": 5.17, "ωB97M-V": 7.52}, "agreement": "The 4 methods with dispersion agree on the sign, and span 0.85 eV, or 12% of r²SCAN+rVV10's value. RPBE, without dispersion, has the same sign as r²SCAN+rVV10."}, {"quantity": "energy to take up the last ligand from another reagent", "definition": "[the starting surface] + Zn(C₂H₅)₂ → [the surface with 1 C₂H₅ on its La atom and 1 F fewer] + ZnF(C₂H₅)", "eV": {"r²SCAN+rVV10": 1.68, "HSE06-D3(BJ)": 1.63, "rev-vdW-DF2": 1.68, "RPBE": 2.01, "ωB97M-V": 1.7}, "agreement": "The 4 methods with dispersion agree on the sign, and span 0.07 eV, or 4% of r²SCAN+rVV10's value. RPBE, without dispersion, has the same sign as r²SCAN+rVV10."}, {"quantity": "energy of the whole removal from this site by that reagent", "definition": "[the starting surface] + Zn(C₂H₅)₂ → [the surface without its La atom and 3 F] + LaF₂(C₂H₅) + ZnF(C₂H₅)", "eV": {"r²SCAN+rVV10": 7.77, "HSE06-D3(BJ)": 7.34, "rev-vdW-DF2": 6.8, "RPBE": 4.55, "ωB97M-V": 8.02}, "agreement": "The 4 methods with dispersion agree on the sign, and span 1.22 eV, or 16% of r²SCAN+rVV10's value. RPBE, without dispersion, has the same sign as r²SCAN+rVV10."}], "states": {"about": "All of these are r²SCAN+rVV10's, unless a key names another method. An atom's number is its place in the cell, and a bonded neighbour is any atom within about 1.3 times the sum of the covalent radii. A slab's gap and edges are those of the whole thin slab at its k-points, surface states and underside included, so they aren't the material's own. Where a molecule has no bound empty level, its LUMO is a state of its box. The dipole is the whole cell's, and is positive where its positive end is on top. Numbers differ from state to state. Positions are those of the reacting atom, its ligands and their bonded neighbours, or of the atoms around a vacancy, with the vacuum along +z.", "each": [{"state": "the starting surface", "formula": "La₂₇F₈₁", "bonded_neighbours_Å": {"La27": "9 F at 2.37 to 2.97"}, "bonds_that_tie_it_to_the_surface_Å": {"La27": [2.37, 2.41, 2.42, 2.43, 2.48, 2.49, 2.51, 2.59, 2.97]}, "bader_charges_e": {"La27": 2.39}, "gap_eV": {"r²SCAN+rVV10": 6.93, "HSE06-D3(BJ)": 9.03}, "band_edges_from_the_vacuum_eV": {"r²SCAN+rVV10": {"highest_filled": -8.97, "lowest_empty": -2.04}, "HSE06-D3(BJ)": {"highest_filled": -10.04, "lowest_empty": -1.01}}, "dipole_e_Å": 0.01, "positions_Å": "La27 4.07 2.27 14.47; F65 6.55 1.16 13.26; F75 4.26 2.13 12.07; F83 3.93 4.47 13.26; F84 1.91 1.52 13.26; F85 4.13 0.00 13.67; F86 2.06 3.58 15.10; F87 6.19 3.58 14.66; F98 5.65 0.96 15.67; F99 2.54 0.83 15.67"}, {"state": "the surface with 1 C₂H₅ on its La atom and 1 F fewer", "formula": "La₂₇C₂H₅F₈₀", "other_starts_relaxed_by_dft_lie_higher_by_eV": [0.0, 0.04, 0.09], "bonded_neighbours_Å": {"La27": "8 F at 2.38 to 2.93, C108 2.89"}, "bonds_that_tie_it_to_the_surface_Å": {"La27": [2.38, 2.38, 2.41, 2.47, 2.49, 2.52, 2.57, 2.93]}, "ligands'_bonds_to_metal_atoms_Å": ["C₂H₅: C108–La14 2.72, C108–La27 2.89, C109–La14 2.87"], "rise_from_its_starting_place_Å": 0.01, "bader_charges_e": {"La27": 2.35, "C108": -0.42, "sum over the ligands": -0.61}, "gap_eV": {"r²SCAN+rVV10": 3.57, "HSE06-D3(BJ)": 5.1}, "band_edges_from_the_vacuum_eV": {"r²SCAN+rVV10": {"highest_filled": -5.51, "lowest_empty": -1.94}, "HSE06-D3(BJ)": {"highest_filled": -6.04, "lowest_empty": -0.94}}, "dipole_e_Å": 0.07, "positions_Å": "La14 2.18 -1.17 14.49; La27 4.09 2.26 14.48; F65 6.53 1.19 13.27; F75 4.23 2.09 12.08; F83 3.96 4.46 13.27; F84 1.93 1.45 13.34; F85 4.13 0.00 13.73; F86 2.08 3.57 15.07; F87 6.19 3.58 14.70; F98 5.68 0.96 15.69; C108 2.46 0.79 16.36; C109 1.96 -0.38 17.23; H110 1.75 1.62 16.51; H111 3.39 1.13 16.83; H112 2.67 -1.21 17.25; H113 0.99 -0.78 16.89; H114 1.79 -0.11 18.28"}, {"state": "C₂H₆", "formula": "C₂H₆", "bonded_neighbours_Å": {"H1": "C2 1.09"}, "bader_charges_e": {"H1": -0.02, "C2": 0.06}}, {"state": "HF", "formula": "HF", "bonded_neighbours_Å": {"H1": "F2 0.92"}, "bader_charges_e": {"H1": 0.72, "F2": -0.72}}, {"state": "the surface without its La atom and 3 F", "formula": "La₂₆F₇₈", "other_starts_relaxed_by_dft_lie_higher_by_eV": [0.05, 0.15], "bonded_neighbours_Å": {"F82": "La15 2.37, La26 2.47, La14 2.67", "F73": "La25 2.37, La26 2.58, La24 2.66", "F81": "La5 2.45, La24 2.46, La22 2.61", "F94": "La7 2.43, La19 2.55, La25 2.61", "F84": "La19 2.33, La22 2.37", "F83": "La7 2.31, La14 2.42", "F95": "La14 2.32, La15 2.37", "La15": "8 F at 2.37 to 2.96"}, "gap_eV": {"r²SCAN+rVV10": 6.39, "HSE06-D3(BJ)": 8.53}, "dipole_e_Å": 0.2, "positions_Å": "La15 0.14 2.26 14.46; F73 4.30 2.24 11.92; F81 4.04 4.77 13.41; F82 2.01 1.29 13.35; F83 4.10 -0.75 15.29; F84 -5.83 3.83 15.07; F94 6.53 1.07 13.49; F95 1.17 0.60 15.81"}, {"state": "LaF₂(C₂H₅)", "formula": "LaC₂H₅F₂", "other_starts_relaxed_by_dft_lie_higher_by_eV": [0.0], "bonded_neighbours_Å": {"La1": "F2 2.11, F3 2.11, C4 2.46, C5 2.91, H9 2.52"}, "bader_charges_e": {"La1": 2.08, "F2": -0.75, "F3": -0.75, "C4": -0.38}, "homo_lumo_gap_eV": {"r²SCAN+rVV10": 3.34, "HSE06-D3(BJ)": 3.74}, "positions_Å": "La1 6.84 8.04 8.67; F2 6.91 8.36 10.76; F3 6.74 6.05 7.98; C4 8.58 9.32 7.49; C5 7.55 10.31 7.00; H6 9.37 9.80 8.06; H7 9.04 8.75 6.67; H8 7.50 11.21 7.61; H9 6.49 9.91 7.01; H10 7.66 10.63 5.96"}, {"state": "LaF₃", "formula": "LaF₃", "bonded_neighbours_Å": {"La1": "F2 2.10, F3 2.10, F4 2.10"}, "bader_charges_e": {"La1": 2.24, "F4": -0.75}}, {"state": "Zn(C₂H₅)₂", "formula": "ZnC₄H₁₀", "bonded_neighbours_Å": {"Zn1": "C2 1.93, C9 1.93"}, "bader_charges_e": {"Zn1": 0.78, "C9": -0.31}}, {"state": "ZnF(C₂H₅)", "formula": "ZnC₂H₅F", "bonded_neighbours_Å": {"Zn1": "F2 1.74, C3 1.90"}, "bader_charges_e": {"Zn1": 0.99, "F2": -0.72, "C3": -0.27}}]}, "run_times": ["r²SCAN+rVV10 relaxation in our DFT code, with the learned potential PET-MAD choosing the steps, 11 runs (104 to 114 atoms): 36 to 156 s each on 16 vCPUs (AMD EPYC, Intel Xeon).", "r²SCAN+rVV10 single point in our DFT code, with a search for lower electronic states, 11 runs (104 to 114 atoms): 54 to 219 s each on 16 vCPUs (AMD EPYC, Intel Xeon).", "search for low forms with the learned potential PET-MAD and D3(BJ), 5 runs (104 to 114 atoms): 1,396 to 3,701 s each on 16 vCPUs (AMD EPYC, Intel Xeon).", "search for low forms with the learned potential PET-MAD and D3(BJ) (108 atoms): 1,878 s on 32 vCPUs (AMD EPYC).", "rev-vdW-DF2 single point in our DFT code, with a search for lower electronic states, 4 runs (104 to 114 atoms): 42 to 236 s each on 16 vCPUs (AMD EPYC, Intel Xeon).", "RPBE single point in our DFT code, with a search for lower electronic states, 4 runs (104 to 114 atoms): 34 to 81 s each on 16 vCPUs (AMD EPYC, Intel Xeon).", "HSE06-D3(BJ) single point in our DFT code, with a search for lower electronic states, 2 runs (104 to 108 atoms): 15 to 16 s each on one H100.", "ωB97M-V single point in our DFT code, with a search for lower electronic states, 3 runs (104 to 108 atoms): 33 to 36 s each on one H200.", "HSE06-D3(BJ) single point in our DFT code, with a search for lower electronic states (114 atoms): 1,158 s on 16 vCPUs (Intel Xeon).", "ωB97M-V single point in our DFT code, with a search for lower electronic states (114 atoms): 1,782 s on 16 vCPUs (Intel Xeon).", "search for a molecule's low forms with the learned potential OrbMol-v2, 6 runs (2 to 15 atoms): 11 to 43 s each on 8 vCPUs (AMD EPYC, Intel Xeon).", "r²SCAN+rVV10 relaxation of a molecule in our DFT code, with the learned potential OrbMol-v2 choosing the steps, 7 runs (2 to 15 atoms): 12 to 88 s each on 16 vCPUs (AMD EPYC, Intel Xeon).", "r²SCAN+rVV10 single point of a molecule in our DFT code, with a search for lower electronic states, 7 runs (2 to 15 atoms): 30 to 153 s each on 8 vCPUs (AMD EPYC, Intel Xeon).", "rev-vdW-DF2 single point of a molecule in our DFT code, with a search for lower electronic states, 6 runs (2 to 15 atoms): 18 to 91 s each on 8 vCPUs (AMD EPYC, Intel Xeon).", "RPBE single point of a molecule in our DFT code, with a search for lower electronic states, 6 runs (2 to 15 atoms): 9 to 65 s each on 8 vCPUs (AMD EPYC, Intel Xeon).", "HSE06-D3(BJ) single point of a molecule in our DFT code, with a search for lower electronic states, 3 runs (2 to 8 atoms): 19 to 27 s each on 8 vCPUs (AMD EPYC).", "ωB97M-V single point of a molecule in our DFT code, with a search for lower electronic states, 3 runs (2 to 8 atoms): 65 to 84 s each on 8 vCPUs (AMD EPYC).", "HSE06-D3(BJ) single point of a molecule in our DFT code, with a search for lower electronic states (10 atoms): 79 s on 16 vCPUs (AMD EPYC 9755).", "ωB97M-V single point of a molecule in our DFT code, with a search for lower electronic states (10 atoms): 102 s on 16 vCPUs (AMD EPYC).", "HSE06-D3(BJ) single point in our DFT code, with a search for lower electronic states (104 atoms): 16 s on one H200.", "HSE06-D3(BJ) single point of a molecule in our DFT code, with a search for lower electronic states, 2 runs (9 to 15 atoms): 10 to 13 s each on one H200.", "ωB97M-V single point of a molecule in our DFT code, with a search for lower electronic states, 2 runs (9 to 15 atoms): 15 to 20 s each on one H200.", "r²SCAN+rVV10 single point of the bulk crystal in our DFT code, with a search for lower electronic states (24 atoms): 11 s on 16 vCPUs (AMD EPYC).", "rev-vdW-DF2 single point of the bulk crystal in our DFT code, with a search for lower electronic states (24 atoms): 9 s on 16 vCPUs (AMD EPYC).", "RPBE single point of the bulk crystal in our DFT code, with a search for lower electronic states (24 atoms): 9 s on 16 vCPUs (AMD EPYC).", "HSE06-D3(BJ) single point of the bulk crystal in our DFT code, with a search for lower electronic states (24 atoms): 364 s on 16 vCPUs (AMD EPYC).", "ωB97M-V single point of the bulk crystal in our DFT code, with a search for lower electronic states (24 atoms): 36 s on one H200."]}